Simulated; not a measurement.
{"property": "migration barrier of a dopant or an impurity", "host": "ZnSe", "host_structure": "zinc-blende", "guest": "Zr", "defect": "interstitial Zr", "charge": 1, "unpaired_electrons": 3, "choice_of_charge": "A rough first look in r²SCAN tried the charges +4, +3, +2, +1 and 0. This one was taken as the lowest of those over part of the gap. It needn't be the stable one at a given Fermi level.", "definition": "The highest point of the lowest path that was found on which the guest can travel without end in at least one direction, counted from the defect's lowest form (a form is a relaxed local minimum), at a fixed charge and spin. As for diffusion in equilibrium, the path needn't pass through that form, though a guest that starts there has to get out of it first. The guest may take a host atom's site while that atom stays beside it (within 3.3 Å for the lowest form, unless the path has a lower one, and about 4.7 Å on the way, or 0.3 Å more in the larger cell). It leaves out the energy to form the defect, and any trapping at others.", "method": "Plane-wave PAW DFT in our DFT code, on the host's r²SCAN lattice, with the supercell fixed and all atoms free. Forms were relaxed from many starts and joined by climbing-image elastic bands, in r²SCAN at 420 eV, in 64 sites with 2×2×2 k-points. The search then went on from its low forms and hops in 128 sites with one mean-value k-point. In all it took 141 relaxations and 70 bands in r²SCAN. r²SCAN's barrier is from single points on the deciding structures, at 520 eV with 2×2×2 k-points. HSE06's adds to each of those the change from r²SCAN to HSE06 in the 64-site cell, where both relaxed the forms and the bands. HSE06 had no search of its own. The number of unpaired electrons was held, and a path on which it changes could be lower. A charged cell has a uniform background, and no correction, which would nearly cancel in a barrier. There is no zero-point, thermal, spin–orbit or added dispersion term.", "known_errors": "Against measured barriers of interstitials, r²SCAN missed 13 in covalent semiconductors, mostly silicon, by 0.11 eV on average (at worst 0.75 too low); 5 of H, Li and He in TiO₂, SnO₂ and In₂O₃ by 0.42 eV on average (at worst 1.15 too low); and 10 loosely measured ones, most in nitrides, by 0.43 eV on average (at worst 1.15 too low). HSE06 did about as well. None was of a halogen or in HfO₂, ZrO₂ or Al₂O₃, and a measured barrier can include trapping or be along a harder direction. The search can miss a lower form or path. A second one, with other random starts and twice the effort, moved 3 of 97 barriers by over 0.1 eV. VASP, on the same structures, came within 0.02 eV of 18 r²SCAN barriers of closed-shell defects in hosts with a gap, on average, and 0.11 at worst.", "doubts": ["Some of these results are doubtful; see the notes after them."], "migration_barrier_eV": {"r2SCAN": 1.61, "HSE06": 1.72}, "r2SCAN_barrier_is_for_travel": "in all three dimensions", "directions": {"about": "These are r²SCAN's as relaxed, and those by extent count from form A. Directions and planes are in the conventional cell, and stand for their equivalents, which together may span more dimensions than one path does. All but the lowest had a lighter search, and so are upper bounds.", "r2SCAN_barriers_by_extent_of_travel_eV": {"in all three dimensions": 1.61}}, "path": {"about": "Structures and energies here are r²SCAN's as relaxed, before the final single points, and energies count from form A. A letter stands for all of a form's copies by symmetry, and a hop may be taken either way. Up to five of the lowest forms are listed, with those on the path. Other atoms than those named may lie well off their sites.", "forms": {"A": {"r2SCAN_energy_eV": 0.0, "is": "Zr between the sites. Nearest to the guest are 4 Zn at 2.72 to 2.73 Å and 6 Se at 2.88 Å."}, "B": {"r2SCAN_energy_eV": 1.04, "is": "Zr on a site of Zn, with a displaced Zn atom 2.8 Å from it. Nearest to the guest are 4 Se at 2.66 to 2.67 Å and 1 Zn at 2.81 Å."}, "C": {"r2SCAN_energy_eV": 1.11, "is": "Zr between the sites. Nearest to the guest are 4 Se at 2.62 to 2.79 Å, 3 Zn at 2.78 to 2.79 Å and 3 Zn at 3.26 to 3.27 Å."}, "D": {"r2SCAN_energy_eV": 1.14, "is": "Zr between the sites. Nearest to the guest are 1 Se at 2.52 Å, 3 Se at 2.73 to 2.77 Å and 3 Zn at 2.77 to 2.80 Å."}, "E": {"r2SCAN_energy_eV": 1.26, "is": "Zr on a site of Zn, with a displaced Zn atom 2.9 Å from it. Nearest to the guest are 4 Se at 2.62 to 2.70 Å and 1 Zn at 2.92 Å."}}, "hops": [{"hop": 1, "between": ["A", "B"], "largest_moves": "Zn by 2.8 Å and Zr by 2.5 Å", "r2SCAN_energies_along_it_eV": [0.0, 0.18, 0.59, 1.16, 1.49, 1.61, 1.55, 1.2, 1.09, 1.05], "is_the_highest": true, "its_moments_or_occupations_change_on_the_way": true}], "a_sequence_of_hops_that_repeats": [1, 1], "at_the_highest_saddle": "Nearest to the guest are 3 Se at 2.60 to 2.71 Å and 1 Zn at 2.72 Å."}, "other_spins_with_energies_over_this_lowest_form": [{"unpaired_electrons": 1, "lowest_form_eV": {"r2SCAN": 0.25}, "top_of_its_path_eV": {"r2SCAN": 0.78}}], "r2SCAN_as_relaxed_by_sites_in_the_supercell_eV": {"64": 1.62, "128": 1.61, "64, for the larger cell's form and saddle": 1.62}, "structures": {"about": "The cells are the host's r²SCAN ones. The atoms are those within 4.5 Å of the guest, in Å from it, as r²SCAN relaxed them. The saddle needn't lie beside the lowest form.", "space_group": "F-43m (216)", "conventional_cell_ang": [[5.666, 0.0, 0.0], [0.0, 5.666, 0.0], [0.0, 0.0, 5.666]], "supercell_ang": [[0.0, 11.332, 11.332], [11.332, 0.0, 11.332], [11.332, 11.332, 0.0]], "lowest_form": ["Zr 0.00 0.00 0.00", "Zn -1.57 -1.57 1.57", "Zn -1.57 1.57 -1.57", "Zn 1.58 1.58 1.57", "Zn 1.58 -1.58 -1.58", "Se 0.01 0.01 2.88", "Se -2.88 0.00 0.00", "Se 0.00 2.88 0.00", "Se 0.01 -2.88 -0.01", "Se 2.88 -0.01 0.00", "Se 0.01 -0.01 -2.88"], "highest_saddle": ["Zr 0.00 0.00 0.00", "Se -2.16 1.00 -1.04", "Se 1.04 -2.15 -1.13", "Se 1.13 1.09 2.21", "Zn 0.39 -1.45 2.27", "Zn 2.30 2.32 0.37", "Zn -0.49 2.28 -2.36", "Se -2.00 -1.98 1.89", "Zn 2.34 -0.56 -2.46", "Se 3.72 0.84 -0.97", "Se 0.88 3.78 -0.97", "Se 0.89 0.87 -3.82", "Zn 2.33 -3.42 0.51", "Zn -0.58 2.40 3.42", "Zn -3.45 2.37 0.55", "Zn -3.42 -0.61 -2.42", "Zn -0.56 -3.44 -2.45", "Zn 2.58 -0.52 3.49"]}, "notes_on_the_results": {"doubts": ["The search reached its limit of time before it had tried every likely hop, so a lower path is likelier than usual.", "If the spin changes on the way, to 1 unpaired electrons, the barrier in r²SCAN could be as low as 0.78 eV. The crossing between the spins wasn't calculated."]}, "warnings_in_any_run_including_those_set_aside": {"cutoff_below_recommended": "The cutoff of 420 eV is below the recommended 500 eV.", "changed_orbitals": "An atom's p, d or f electrons moved to other orbitals or atoms between two SCF runs.", "neb_electronic_states": "The barrier may be based on energies from two different electronic states.", "neb_end_point": "The last end point has a residual force of 0.0517 eV/Å, so the barrier from this end point is underestimated.", "changed_spin": "The magnetic moment of an atom or the cell changed by 0.5 Bohr magnetons between two SCF runs."}, "run_times": ["a first look at one charge, with several r²SCAN relaxations side by side, in our DFT code (65 atoms): 2,948 s on 16 vCPUs (AMD EPYC).", "a stretch of the search, which is many r²SCAN relaxations and elastic bands, in our DFT code, 14 runs (65 to 129 atoms): 1,148 to 7,220 s each on 32 vCPUs (AMD EPYC).", "r²SCAN single point, in our DFT code, 6 runs (65 atoms): 65 to 119 s each on 16 vCPUs (AMD EPYC, Intel Xeon).", "r²SCAN single point, at the higher cutoff and on the finer mesh, in our DFT code, 7 runs (129 atoms): 484 to 1,055 s each on 16 vCPUs (AMD EPYC, Intel Xeon).", "relaxations in r²SCAN and then in HSE06, in our DFT code, 4 runs (65 atoms): 734 to 876 s each on 16 vCPUs (AMD EPYC).", "elastic bands in r²SCAN and then in HSE06, with their ends' relaxations, in our DFT code, 6 runs (65 atoms): 1,906 to 8,001 s each on 32 vCPUs (AMD EPYC, Intel Xeon).", "HSE06 single point, in our DFT code (65 atoms): 614 s on 16 vCPUs (AMD EPYC).", "relaxations in r²SCAN and then in HSE06, in our DFT code, 3 runs (65 atoms): 577 to 832 s each on 32 vCPUs (AMD EPYC)."]}